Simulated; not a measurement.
{"formula": "Ir2CuZn8", "space_group": "Immm", "property": "relaxed structure and formation energy", "method": {"name": "r²SCAN", "program": "dft", "known_error": "On alloys and other crystals with few anions or none in our tests, it missed measured formation enthalpies by 0.05 eV per atom and volumes by 1.5% on average. Its competing phases and elements may have used any of our builds. Put on one zero, their energies agreed within 0.13 meV per atom in nine of ten, but about one magnetic run in fifty ended in another state."}, "notes": ["A learned potential took the relaxation's first steps, and DFT finished it. No distortion of lower symmetry was looked for, except any that an order of spins or orbitals brings, so the crystal may be unstable against one.", "The values with spin–orbit coupling rest on a further run, with no atom moved. All the others leave it out.", "The hull is built from a list of measured and predicted phases of these elements, in the same method. Most of those were relaxed by a learned potential and then loosely by DFT, which in a few left the potential's cell as it was.", "In our tests the cohesive energies of 22 transition metals missed by 0.4 eV per atom on average, and a compound carries its elements' errors in proportion.", "The states at the Fermi level are averaged over about 0.1 eV.", "A label such as Zn1 counts that element's sites, in the structure's order.", "The formation energy is relative to fcc Ir, fcc Cu and hcp Zn.", "Our list of phases has no other structure of this formula, so none was compared."], "structure": {"cell": {"a": 4.149, "b": 7.061, "c": 10.606}, "sites": [["Ir", "4i", 0, 0, 0.2835], ["Cu", "2a", 0, 0, 0], ["Zn", "4h", 0, 0.178, 0.5], ["Zn", "4j", 0.5, 0, 0.1339], ["Zn", "8l", 0, 0.2991, 0.1484]], "relaxed_in": "r²SCAN", "before_relaxation": {"source": "a calculated one from the Alexandria database", "space_group": "Immm", "cell": {"a": 4.211, "b": 7.319, "c": 10.601}, "sites": [["Ir", "4i", 0, 0, 0.2818], ["Cu", "2a", 0, 0, 0], ["Zn", "4h", 0, 0.1743, 0.5], ["Zn", "4j", 0.5, 0, 0.131], ["Zn", "8l", 0, 0.2999, 0.1519]]}}, "values": {"formation_energy_eV_per_atom": -0.156, "energy_above_hull_meV_per_atom": 82, "cohesive_energy_eV_per_atom": 2.88, "band_gap_eV": 0.0, "states_at_fermi_level_per_eV_per_atom": 0.33, "unenhanced_sommerfeld_coefficient_mJ_per_K2_per_mol_of_atoms": 0.78, "density_g_per_cm3": 10.38, "volume_Å3_per_atom": 14.12, "magnetic_order": "none", "formation_energy_with_spin_orbit_eV_per_atom": -0.148, "band_gap_with_spin_orbit_eV": 0.0, "states_at_fermi_level_with_spin_orbit_per_eV_per_atom": 0.33, "dimensions_of_bonding": 3, "is_polar": false, "nearest_neighbours_Å": {"Cu–Zn": 2.51, "Zn–Zn": 2.51, "Ir–Zn": 2.55}, "neighbours": {"Ir": "10 Zn (2 at 2.55, 6 at 2.61 and 2 at 2.62 Å) and 1 Cu at 3.01 Å", "Cu": "8 Zn (4 at 2.51 and 4 at 2.63 Å) and 2 Ir at 3.01 Å", "Zn1": "7 Zn (1 at 2.51, 4 at 2.61 and 2 at 2.68 Å) and 2 Ir at 2.62 Å", "Zn2": "2 Cu at 2.51 Å, 2 Ir at 2.61 Å and 9 Zn at 2.68 to 2.96 Å", "Zn3": "3 Ir (1 at 2.55 and 2 at 2.61 Å), 9 Zn at 2.61 to 3.15 Å and 1 Cu at 2.63 Å"}, "lowest_mixture_of_other_formulas": [{"formula": "IrZn4", "space_group": "C2/c", "share_of_atoms": 0.682, "formation_energy_eV_per_atom": -0.25, "structure_is_by_analogy": true}, {"formula": "IrCu2Zn4", "space_group": "I4/mmm", "share_of_atoms": 0.318, "formation_energy_eV_per_atom": -0.211, "structure_is_from": "our own calculations"}], "energy_above_that_mixture_meV_per_atom": 82}, "notes_on_the_results": {"notes": ["No lower state came from starting with parallel or opposed spins."]}, "run_times": {"relaxation_and_ground_state": ["The learned potential PET-MAD, first guess at the structure, which DFT may not use (11 atoms): 12 s on 4 vCPUs (AMD EPYC).", "r²SCAN single point, 7 runs (11 atoms): from 14 s (72 k-points, spin-polarised) to 62 s (288 k-points, spin-polarised, light settings) on 4 vCPUs (Intel Xeon), summing to 3.7 min.", "r²SCAN single point, 4 runs (22 atoms, 144 k-points, spin-polarised, light settings): 11 to 29 s each on 16 vCPUs, summing to 66 s.", "r²SCAN relaxation (11 atoms, 288 k-points, 6 steps): 7 s on 16 vCPUs (AMD EPYC).", "r²SCAN single point with band energies (11 atoms, 288 k-points, bands at 244 k-points): 16 s on 16 vCPUs (Intel Xeon).", "r²SCAN single point with density of states (11 atoms, 135 k-points, 1,080-point k-mesh for the density of states): 6 s on 16 vCPUs (AMD EPYC).", "r²SCAN+SOC single point with density of states (11 atoms, 135 k-points, 1,080-point k-mesh for the density of states): 17 s on 16 vCPUs (AMD EPYC).", "Together these used 46 vCPU-minutes."]}}